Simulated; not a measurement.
{"formula": "Mn3Ni9Ga4", "space_group": "P4/mmm", "property": "Bader charges", "method": {"name": "r²SCAN, with Bader's analysis of the density", "program": "our DFT code", "known_error": "In our tests on over 100 crystals, our DFT code's and VASP's mean charges of an element differed by 0.01 e in the median, and by about 0.3 e at most, in perchlorates, where our DFT code's match a calculation with all the electrons."}, "notes": ["Sites are numbered by element in the order of the structure's list, and are given only where an element's atoms differ by 0.05 e or more.", "A Bader charge is not an oxidation state: in a salt it's usually smaller, and in an alloy it also counts how the atoms share the space.", "Our own script averages the atoms' charges, and gives any maximum of the density on a bond between two like atoms of a non-metal or metalloid to those atoms.", "Electrons between the atoms, as in an electride, count as an atom's unless the density has a maximum there.", "The remaining notes are on the crystal's structure and ground state.", "r²SCAN can give a metal moments that are too large, or that the real one lacks, and can choose the wrong order."], "structure": {"cell": {"a": 5.39, "c": 6.478}, "sites": [["Mn", "1a", 0, 0, 0], ["Mn", "2e", 0, 0.5, 0.5], ["Ni", "1c", 0.5, 0.5, 0], ["Ni", "8r", 0.2544, 0.2544, 0.2476], ["Ga", "1b", 0, 0, 0.5], ["Ga", "1d", 0.5, 0.5, 0.5], ["Ga", "2f", 0, 0.5, 0]], "relaxed_in": "r²SCAN", "starting_structure": "a calculated one from the Materials Project"}, "values": {"mean_charges_e": {"Mn": 0.64, "Ni": -0.32, "Ga": 0.23}, "charges_of_unlike_sites_e": {"Ni1": -0.06, "Ni2": -0.35, "Ga1": 0.17, "Ga2": 0.19, "Ga3": 0.28}, "mean_basin_volumes_Å3": {"Mn": 10.5, "Ni": 12.0, "Ga": 12.1}}, "ground_state": {"method": "r²SCAN", "program": "our DFT code", "energy_above_hull_meV_per_atom": 7, "magnetic_order": "ferromagnetic"}, "run_times": {"this_property": ["Our DFT code, r²SCAN single point with Bader charges (16 atoms, 490 k-points, spin-polarised): 47 s on 16 vCPUs (Intel Xeon)."]}}